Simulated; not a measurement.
{"formula": "Lu2CdSe4", "space_group": "Fd-3m", "property": "lattice thermal conductivity", "of": {"temperature_K": 600}, "method": {"name": "the phonons' Boltzmann equation with three-phonon, four-phonon and isotope scattering, and wave-like tunnelling between branches, on forces from r²SCAN+rVV10", "program": "The DFT code, phono3py 4.13 and FourPhonon 1.3, with our own scripts for the force constants", "known_error": "In our test of r²SCAN near 300 K on 44 crystals that are bonded in three dimensions, it lay typically 13% above single crystals' measured values and 50% above polycrystals', and one in ten was off by a factor of 2."}, "notes": ["The crystal is taken as perfectly ordered, and any mixing of its elements on one kind of site, as in a solid solution, would usually lower the conductivity, and greatly if their masses differ widely.", "The conductivity is a mean over directions, for the perfect lattice as it is at 0 K, whether or not that survives to this temperature.", "The force constants were fitted to the forces in 44 randomly displaced supercells, with Born charges found by perturbation theory with r²SCAN.", "The strongest bonds set the cubic forces' share, which says little of a loosely held atom.", "The carriers' medians are weighted by the heat that each mode carries, and that of the free path needn't be the product of the other two. These medians follow whichever modes still carry the heat, so more scattering can raise them.", "Branches are counted from the lowest at each wavevector.", "The phonons' mesh has 729 wavevectors, and a listed mode's share of the heat is that of all its equivalent wavevectors together. The modes nearest Γ also stand for the longer waves that the mesh misses, so their shares, and those of the lowest frequencies, depend on the mesh. The four-phonon rates are sampled at random, so the lifetime and share of a mode that is scattered mostly that way can be far off.", "Tunnelling between branches is in the conductivity, and is left out of the shares of the heat and of the medians.", "Wavevectors q are in the reciprocal axes of the conventional cell."], "caution": "The crystal's structure or ground state is in some doubt; see the notes after the results.", "values": {"conductivity_W_per_m_K": 1.8, "isotopically_pure_conductivity_W_per_m_K": 1.8, "conductivity_in_100_nm_grains_W_per_m_K": 1.1, "frequency_below_which_heat_is_carried_in_100_nm_grains_cm-1": {"50%": 33, "90%": 95}, "percent_of_heat_by_the_lowest_three_branches_in_100_nm_grains": 66, "lattice_thermal_diffusivity_mm2_per_s": 1.2, "isochoric_heat_capacity_MJ_per_m3_K": 1.51, "heat_carriers": {"median_free_path_nm": 49, "median_speed_km_per_s": 1.8, "median_lifetime_ps": 28, "percent_of_heat_capacity_that_carries_half_the_heat": 0.49}, "frequency_below_which_heat_is_carried_cm-1": {"50%": 24, "90%": 67}, "percent_of_heat_by_frequency_cm-1": {"0 to 20": 33, "20 to 40": 45, "40 to 60": 10, "60 to 80": 6, "80 to 100": 1, "100 to 120": 3, "over 120": 3}, "percent_of_heat_by_branch": {"1": 24, "2": 33, "3": 21, "4": 2, "5": 2, "6": 5, "7 to 42": 13}, "modes_that_carry_the_most_heat": [{"branch": 3, "at": "q = (1/9, 1/9, 1/9)", "equivalent_wavevectors": 8, "frequency_cm-1": 21, "speed_km_per_s": 3.8, "lifetime_ps": 60, "percent_of_heat": 11.8}, {"branch": 1, "at": "q = (1/9, 1/9, 1/9)", "equivalent_wavevectors": 8, "frequency_cm-1": 9, "speed_km_per_s": 1.5, "lifetime_ps": 170, "percent_of_heat": 5.4}, {"branch": 2, "at": "q = (1/9, 1/9, 1/9)", "equivalent_wavevectors": 8, "frequency_cm-1": 9, "speed_km_per_s": 1.5, "lifetime_ps": 170, "percent_of_heat": 5.4}, {"branch": 1, "at": "q = (2/9, 0, 0)", "equivalent_wavevectors": 6, "frequency_cm-1": 13, "speed_km_per_s": 1.9, "lifetime_ps": 140, "percent_of_heat": 4.8}, {"branch": 2, "at": "q = (2/9, 0, 0)", "equivalent_wavevectors": 6, "frequency_cm-1": 13, "speed_km_per_s": 1.9, "lifetime_ps": 140, "percent_of_heat": 4.8}, {"branch": 3, "at": "q = (2/9, 0, 0)", "equivalent_wavevectors": 6, "frequency_cm-1": 22, "speed_km_per_s": 3.4, "lifetime_ps": 35, "percent_of_heat": 3.8}, {"branch": 2, "at": "q = (2/9, 2/9, 0)", "equivalent_wavevectors": 12, "frequency_cm-1": 18, "speed_km_per_s": 1.9, "lifetime_ps": 57, "percent_of_heat": 3.3}, {"branch": 3, "at": "q = (1/3, 1/9, 1/9)", "equivalent_wavevectors": 24, "frequency_cm-1": 38, "speed_km_per_s": 3.1, "lifetime_ps": 11, "percent_of_heat": 3.0}], "heat_capacity_weighted_anharmonic_linewidth_percent_of_frequency": 3.8, "cubic_forces_at_classical_thermal_displacements_percent_of_harmonic": 29, "four_phonon_percent_of_heat_carrying_phonons_scattering": 22, "tunnelling_percent_of_conductivity": 11}, "structure": {"origin_choice": 2, "cell": {"a": 11.498}, "sites": [["Lu", "16c", 0, 0, 0], ["Cd", "8b", 0.375, 0.375, 0.375], ["Se", "32e", 0.2426, 0.2426, 0.2426]], "relaxed_in": "r²SCAN+rVV10", "starting_structure": "a calculated one from the Materials Project"}, "ground_state": {"method": "r²SCAN+rVV10", "program": "dft", "energy_above_hull_meV_per_atom": 0, "magnetic_order": "none"}, "notes_on_the_results": {"notes": ["The conductivity would be 28% higher without four-phonon scattering, and unchanged in the relaxation-time approximation.", "Our own correction for the longest sound waves, which phono3py's mesh samples poorly, gives 15% of the conductivity.", "The grains' walls are taken to scatter every phonon. The conductivity in grains includes 0.18 W/(m K) of tunnelling, which was calculated again with the walls' scattering added to the modes' widths.", "Tunnelling isn't calculated again for the mean values without four-phonon scattering and with one isotope of each element, but is held at 0.19 W/(m K).", "By the fitted force constants, the lowest optical mode at Γ is 42 cm⁻¹, with 69% of its kinetic energy on Lu and 31% on Se; and the lowest mode of the waves that double the cell, at L, is 29 cm⁻¹, moving the atoms mostly across the wavevector, with 52% of its kinetic energy on Lu and 39% on Se. Under 40 cm⁻¹ the fit can be off by tens of cm⁻¹, and can hide a weak instability. A mode can be low because its atoms are heavy, so these shares needn't show which atom is held most loosely.", "A separate calculation of its harmonic spectrum, by frozen waves, found no imaginary mode at its own wavevectors.", "The remaining notes are on the crystal's structure and ground state.", "At its size, the gap in r²SCAN+rVV10 is typically 20 to 40% too narrow, by our tests, and can be under half the real one."]}, "run_times": {"this_property": ["Drawing of randomly displaced supercells: 1 s on 4 vCPUs (AMD EPYC).", "r²SCAN+rVV10 single point, 48 runs: from 7 s (42 atoms, 4 k-points) to 72 s (70 atoms, 12 k-points) on 16 vCPUs (AMD EPYC), summing to 23 min.", "r²SCAN DFPT permittivity and Born charges with their ground state (14 atoms, 4×4×4 k-mesh, 6×6×6 k-mesh for the density and further k-points of its own for the field's response): 53 s on 16 vCPUs (AMD EPYC).", "phono3py and FourPhonon, phonon Boltzmann transport with three-phonon scattering and randomly sampled four-phonon processes, after a fit of force constants to given forces (14 atoms, 729 three-phonon q-points): 1.7 min on 16 vCPUs (AMD EPYC).", "Together these used 6.8 vCPU-hours."]}}